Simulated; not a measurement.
{"formula": "Cu2AgZn2", "space_group": "P4/mbm", "property": "orbital make-up of the electronic states", "method": {"name": "r²SCAN, with Löwdin's projections of the states", "program": "our DFT code", "known_error": "In our tests on 61 crystals, our DFT code and VASP agreed within 0.05 eV on a centre and 1 point on a share nine times in ten, but another choice of orbitals often changes a share by 10 to 60% of itself, and typically moves a centre by 0.1 eV, or by 0.3 for an early metal's d and 0.7 for a metal's p."}, "notes": ["Our DFT code projects the states on free atoms' orbitals, made orthogonal by Löwdin's method, and our own script averages over energy, so counts and shares are approximate.", "A shell's centre is the mean energy of the middle 80% of its filled states, over all its element's atoms, and its marks are the means around their 10% and 90% points. Its count includes its share of the bonds, so a formally empty shell has one too.", "In our tests against measurement (in arXiv:1505.05245 and arXiv:2007.11150), r²SCAN put the d states of Zn and Cd 1.6 to 3.2 eV too high.", "Energies are from the Fermi level, and states are counted down to −12 eV, or −17 for Zn 3d. A shell may have gaps between its marks, so its centre is a mean and needn't be a level. Weight in a distant band can pull a mark far out, and the centre too.", "Densities of states are of both spins, and are converged to about 5%, except beside narrow peaks and in dips. Those at the Fermi level are averaged over about 0.1 eV, so beside a steep edge they take in its tail."], "caution": "Some of these results are doubtful; see the notes after them.", "structure": {"cell": {"a": 7.067, "c": 2.742}, "sites": [["Cu", "4g", 0.1255, 0.6255, 0], ["Ag", "2a", 0, 0, 0], ["Zn", "4h", 0.3294, 0.8294, 0.5]], "relaxed_in": "r²SCAN", "starting_structure": "a calculated one from the Alexandria database"}, "values": {"filled_shells": {"Cu 3d": {"electrons_per_atom": 9.8, "centre_eV": -3.3, "lower_mark_eV": -4.6, "upper_mark_eV": -2.6}, "Ag 4d": {"electrons_per_atom": 9.9, "centre_eV": -5.05, "lower_mark_eV": -6.3, "upper_mark_eV": -3.6}, "Zn 3d": {"electrons_per_atom": 10.0, "centre_eV": -7.66, "lower_mark_eV": -8.0, "upper_mark_eV": -7.0}}, "states_at_the_fermi_level_per_eV_per_atom": 0.24, "mean_states_per_eV_per_atom_in_ranges_from_the_fermi_level": {"−1.5 to 0 eV": 0.3, "−0.3 to 0 eV": 0.23, "0 to 0.3 eV": 0.26, "0 to 1.5 eV": 0.21}, "shares_at_the_fermi_level_percent": {"Cu 3d": 10, "Ag 4d": 3, "Zn 3d": 1, "the rest": 86}, "states_at_the_fermi_level_per_eV_per_atom_of_its_element": {"Cu 3d": 0.06, "Ag 4d": 0.035, "Zn 3d": 0.006}}, "ground_state": {"method": "r²SCAN", "program": "our DFT code", "energy_above_hull_meV_per_atom": 58, "magnetic_order": "none"}, "notes_on_the_results": {"notes": ["Within 1.5 eV of the Fermi level the density of states, per eV and atom and averaged over about 0.1 eV, is highest (0.36) at −1.20 eV. Within 1.5 eV of the Fermi level it is lowest (0.16) at +0.80 eV.", "The rest of the states lies in shells that aren't named, such as most elements' outer s, or in no orbital, as between the atoms. At the Fermi level it is so large that the named shells are a poor description. Most metals' empty p shells aren't projected on, so their neighbours' counts and shares take in part of that weight."]}, "run_times": {"this_property": ["Our DFT code, r²SCAN single point with density of states (10 atoms, 325 k-points, 2,400-point k-mesh for the density of states): 21 s on 16 vCPUs (AMD EPYC)."]}}